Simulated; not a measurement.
{"formula": "CaRuO3", "space_group": "Pnma", "property": "optical response and colour of a metal", "method": {"name": "r²SCAN", "program": "dft", "known_error": "In our tests on 21 metals, its reflectance near 633 nm missed the measured one by 4 percentage points in the median, but by 19 to 28 in copper, TiN and AuAl₂, and in an earlier test by 38 in VN."}, "notes": ["The spectrum is that of independent particles, without local fields or spin–orbit coupling. The free electrons' damping isn't calculated, but taken as 0.1 eV. The transitions between bands are smeared by 0.1 eV, and their lifetimes, which would smooth peaks and dips, are left out.", "A reflectance is a flat surface's at normal incidence, and the colour is that of its mirror reflection in daylight. They and ε are means over polarisations. The film is free-standing and has that mean ε, and the sunlight is AM1.5G. The sphere is far smaller than the wavelength, and a value for a range is a mean over photon energy.", "These are the figures of the magnetic order that is given, and can change much with that order. The plasma energy and colour can be far off if the moments are false.", "The lowest plasmon is taken as the first energy at which ε₁ rises through zero with an ε₂ under 2, or under 5 if that zero is sharp. The strongest peak of energy loss can lie far higher.", "The remaining notes are on the crystal's structure and ground state.", "Without a U, r²SCAN can turn an insulating oxide or halide with moments into a metal.", "r²SCAN can give a metal moments that are too large, or that the real one lacks, and can choose the wrong order."], "caution": "The crystal's structure or ground state is in some doubt; see the notes after the results.", "structure": {"cell": {"a": 5.548, "b": 7.655, "c": 5.338}, "sites": [["Ca", "4c", 0.0599, 0.25, 0.4836], ["Ru", "4a", 0, 0, 0], ["O", "4c", 0.4735, 0.25, 0.5963], ["O", "8d", 0.2024, 0.5482, 0.6976]], "relaxed_in": "r²SCAN", "starting_structure": "a measured one from the Crystallography Open Database"}, "values": {"unscreened_plasma_energy_of_free_electrons_eV": 2.51, "least_unscreened_plasma_energy_over_polarisations_eV": 2.42, "polarisation_of_plasmon_and_onset": "none, as they are those of the mean ε", "lowest_plasmon_eV": 1.36, "interband_onset_eV": null, "width_of_clear_window_above_plasmon_eV": 0.54, "reflectance_percent": {"450 nm": 29, "550 nm": 24, "633 nm": 18, "650 nm": 17}, "permittivity_at_633_nm": {"ε1": 5.9, "ε2": 1.4}, "interband_ε2": {"0.5 eV": 23, "0.75 eV": 7.0, "1 eV": 3.2, "1.25 eV": 1.3, "1.5 eV": 0.63, "2 eV": 1.5, "3 eV": 7.5, "5 eV": 3.8}, "colour_CIELAB": {"L*": 55, "a*": -4, "b*": -10, "C*": 11}, "sunlight_absorbed_by_an_opaque_piece_percent": 67, "daylight_through_a_10_nm_film_percent": 70, "width_of_hyperbolic_range_eV": 0.0, "absorption_of_a_small_sphere_in_water_um2_per_um3": {"400 to 700 nm": 7.9, "700 to 1350 nm": 17}, "mean_interband_ε2_from_800_to_2500_nm": 5.1}, "ground_state": {"method": "r²SCAN", "program": "dft", "energy_above_hull_meV_per_atom": 0, "magnetic_order": "ferromagnetic"}, "notes_on_the_results": {"notes": ["The free electrons' plasma energy is 2.51 eV (2.7 along a, 2.4 along b and 2.4 along c). With the transitions between bands, the lowest plasmon lies at 1.36 eV, where the mean ε₁ rises through zero and ε₂, with the free electrons' part, is 1.2. By axis, the lowest plasmons are: 1.41 eV along a, 1.31 eV along b and 1.35 eV along c.", "Up to 8 eV, the mean ε₂ of the transitions between bands has local peaks of 8.0 at 3.2 eV and 4.7 at 6.9 eV. It is already over 1 at 0.3 eV, the lowest energy that is looked at, so no onset is given. But it falls under 1 higher up. Counting only energies below 5 eV, it stays there longest from 1.34 eV, and that stretch ends at 1.90 eV. It stays under 1 from the plasmon up to 1.90 eV, which is a clear window of 0.54 eV.", "Between 0.5 and 5 eV, a small sphere of it in water absorbs with its most prominent peak at 1.17 eV, where its cross-section for each volume is 51 μm² per μm³ and ε is −3.8 + 2.2i for the polarisation that absorbs most. The sphere's plasmon needs ε₁ near −3.5 and a small ε₂.", "From 1.32 eV to 1.40 eV, ε₁ is negative for one polarisation and positive for another. But to count as hyperbolic it has to be larger in size than ε₂ in both, and no such range is 0.05 eV wide. Within that stretch it comes nearest at 1.36 eV, where ε is −0.66 + 1.2i along a, 0.64 + 1.2i along b and 0.14 + 1.1i along c.", "The remaining notes are on the crystal's structure and ground state.", "The ground state leaves out spin–orbit coupling, which is strong on Ru, and can change or remove the moments, and with them the order and any gap."]}, "run_times": {"this_property": ["r²SCAN single point with independent-particle optics (20 atoms, 448 k-points, 114 empty bands, spin-polarised): 78 min on 16 vCPUs (AMD EPYC)."]}}